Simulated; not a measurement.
{"formula": "Zn2InGaO5", "space_group": "P6_3/mmc", "property": "dielectric response", "method": {"name": "r²SCAN perturbation theory, at 0 K", "program": "dft", "known_error": "In our tests against measurements, in r²SCAN, electronic permittivities of main-group and closed-shell compounds were typically 4% too high (65 crystals), and static ones under 20 were 4% off (85, mostly measured at room temperature)."}, "notes": ["The indices and the reflectance, at normal incidence, hold well below the gap and above the vibrations, and the polarisability is by Clausius and Mossotti's relation. A single permittivity is a mean over directions, and the single index and the reflectance follow from the mean electronic permittivity. The principal indices are listed lowest first, and the birefringence is their spread.", "Tensors have x along a and y in the plane of a and b, and a Born tensor is that of the atom at its site's listed position, with a row for each direction of the field. An element's sites are numbered in the structure's order.", "The listed frequencies are harmonic, at Γ and transverse, with each degenerate set given once. Stability away from Γ wasn't calculated.", "The remaining notes are on the crystal's structure and ground state.", "The gap of an oxide of Zn, Cd, In or tetravalent Sn in r²SCAN is often half the real one."], "caution": "Some of these results are doubtful; see the notes after them.", "values": {"static_permittivity": 10.3, "electronic_permittivity": 4.07, "ionic_permittivity": 6.25, "refractive_index": 2.02, "principal_refractive_indices": [2.016, 2.019, 2.019], "birefringence": 0.004, "reflectance_below_the_gap": 0.114, "electronic_polarisability_Å3_per_formula_unit": 12.7, "static_permittivity_tensor": [[9.59, 0, 0], [0, 9.59, 0], [0, 0, 11.8]], "electronic_permittivity_tensor": [[4.08, 0, 0], [0, 4.08, 0], [0, 0, 4.06]], "born_charges_e": [{"site": "Zn", "mean": 2.17, "tensor": [[2.03, 0, 0], [0, 2.03, 0], [0, 0, 2.44]]}, {"site": "In", "mean": 3.15, "tensor": [[3.48, 0, 0], [0, 3.48, 0], [0, 0, 2.48]]}, {"site": "Ga", "mean": 3.01, "tensor": [[2.84, 0, 0], [0, 2.84, 0], [0, 0, 3.35]]}, {"site": "O1", "mean": -2.13, "tensor": [[-2.28, 0, 0], [0, -2.28, 0], [0, 0, -1.84]]}, {"site": "O2", "mean": -2.08, "tensor": [[-2.01, 0, 0], [0, -2.01, 0], [0, 0, -2.21]]}, {"site": "O3", "mean": -2.1, "tensor": [[-2.04, 0, 0], [0, -2.04, 0], [0, 0, -2.22]]}], "infrared_active_frequencies_cm-1": [62, 146, 156, 253, 347, 361, 416, 497, 570, 619], "permittivity_that_each_adds": [0.18, 0.02, 0.58, 0.35, 2.08, 1.37, 1.15, 0.28, 0.24, 0.0], "other_optical_frequencies_cm-1": [38, 44, 90, 97, 99, 104, 146, 199, 242, 243, 342, 342, 347, 416, 418, 418, 447, 566, 566, 570, 604, 631, 636, 636], "highest_polar_longitudinal_frequency_cm-1": 636}, "structure": {"cell": {"a": 3.3, "c": 22.372}, "sites": [["Zn", "4f", "1/3", "2/3", 0.1357], ["In", "2a", 0, 0, 0], ["Ga", "2b", 0, 0, 0.25], ["O", "2c", "1/3", "2/3", 0.25], ["O", "4e", 0, 0, 0.1623], ["O", "4f", "1/3", "2/3", 0.0482]], "relaxed_in": "r²SCAN", "starting_structure": "a calculated one from the Materials Project"}, "ground_state": {"method": "r²SCAN", "program": "dft", "energy_above_hull_meV_per_atom": 16, "magnetic_order": "none"}, "notes_on_the_results": {"notes": ["The k-mesh may be coarse for the vibrations. It wasn't refined further, since a small error in their forces would change the static permittivity by under 4%.", "Of the 6.25 that the ions add to the mean permittivity, 2.08 comes from the vibration at 347 cm⁻¹ (kinetic energy 81% O and 19% In), 1.37 from that at 361 cm⁻¹ (60% O and 38% Ga) and 1.15 from that at 416 cm⁻¹ (85% O and 11% Zn). The lowest vibration that adds 0.1 or more is at 62 cm⁻¹ (52% In, 18% Zn, 17% O and 13% Ga), and adds 0.18. The polar vibrations' mean frequency, weighted by what each adds and taken over inverse squares, is 234 cm⁻¹.", "The lowest optical vibration's kinetic energy is 51% Zn, 30% Ga and 19% O, and the highest one's 94% O.", "The structure's symmetry forbids piezoelectricity."]}, "run_times": {"this_property": ["r²SCAN DFPT Γ-point phonons, permittivity and Born charges with their ground state (18 atoms, 128 k-points, further k-points of its own for the field's response): 70 s on 16 vCPUs (AMD EPYC)."]}}